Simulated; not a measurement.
{"formula": "Li4NiMn3(PO4)4", "space_group": "Pm", "property": "band gap", "method": {"name": "HSE06, without phonons or spin–orbit coupling", "program": "dft", "known_error": "In our tests on 44 magnetic insulators of 3d metals, HSE06 missed the measured gap, mostly an edge of absorption, by 0.7 eV on average, and was usually too wide."}, "notes": ["The least direct gap is taken within one spin.", "Excitations within a partly filled d shell can absorb light far below this gap.", "Coordinates of k are in the reciprocal axes of the conventional cell.", "The remaining notes are on the crystal's structure and ground state.", "r²SCAN+U can choose the wrong magnetic order, or give one to a crystal that really has none."], "values": {"band_gap_eV": 4.18, "gap_type": "indirect, but nearly direct", "valence_top_at": "zone-boundary point k = (0, 0.5, 0)", "conduction_bottom_at": "zone-boundary point k = (0.5, 0.5, 0)", "least_direct_gap_eV": 4.19, "least_direct_gap_at": "zone-boundary point k = (0, 0.5, 0)", "sizes_of_the_largest_moments_within_atomic_spheres_μB": {"Mn": 4.24, "Ni": 1.74}}, "structure": {"cell": {"a": 4.717, "b": 6.044, "c": 10.341, "beta": 90.01}, "sites": [["Li", "2c", 0, 0.2511, 0], ["Li", "2c", 0.4984, 0.2489, 0.5083], ["Ni", "1a", 0.0226, 0, 0.7258], ["Mn", "1a", 0.4758, 0, 0.2251], ["Mn", "1b", 0.5281, 0.5, 0.7818], ["Mn", "1b", 0.9708, 0.5, 0.2863], ["P", "1a", 0.5926, 0, 0.9055], ["P", "1a", 0.9127, 0, 0.419], ["P", "1b", 0.0865, 0.5, 0.5962], ["P", "1b", 0.4094, 0.5, 0.0944], ["O", "1a", 0.2352, 0, 0.4129], ["O", "1a", 0.2693, 0, 0.8983], ["O", "1a", 0.7076, 0, 0.045], ["O", "1a", 0.7924, 0, 0.5579], ["O", "1b", 0.2155, 0.5, 0.4591], ["O", "1b", 0.2867, 0.5, 0.9562], ["O", "1b", 0.7325, 0.5, 0.0976], ["O", "1b", 0.7636, 0.5, 0.5968], ["O", "2c", 0.2167, 0.295, 0.6663], ["O", "2c", 0.2764, 0.2969, 0.1641], ["O", "2c", 0.7331, 0.2012, 0.8364], ["O", "2c", 0.7771, 0.2017, 0.3484]], "relaxed_in": "r²SCAN+U (U = 2.4 eV on Ni and 1.7 eV on Mn)", "starting_structure": "a calculated one from the Materials Project"}, "ground_state": {"method": "r²SCAN+U", "program": "dft", "energy_above_hull_meV_per_atom": 3, "band_gap_eV": 2.97, "magnetic_order": "ferrimagnetic"}, "notes_on_the_results": {"notes": ["Both edges belong to the majority spin."]}, "run_times": {"this_property": ["HSE06 single point with band energies (28 atoms, 30 k-points, bands at 7 k-points, spin-polarised): 60 s on 16 vCPUs (AMD EPYC)."]}}